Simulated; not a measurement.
{"formula": "Ca2Zn(BO3)2", "space_group": "C2/m", "property": "effective masses", "method": {"name": "r²SCAN without spin–orbit coupling or phonons, as the bare bands' conductivity masses, averaged over each edge's carriers at 300 K", "program": "The DFT code and BoltzTraP2 26.3.1", "known_error": "In our tests against HSE06 with spin–orbit coupling, r²SCAN's mean masses were 8% off for the electrons of 12 semiconductors and 13% off for the holes of nine, which were mostly too light."}, "notes": ["A carrier's mass is the harmonic mean over directions.", "The distance to the next band is the least at one k-point, among the states within 0.1 eV of the edge.", "Coordinates of k are in the reciprocal axes of the conventional cell.", "The remaining notes are on the crystal's structure and ground state.", "The gap in r²SCAN is typically 20 to 30% too narrow, by our tests."], "values": {"electron_mass_mₑ": 0.49, "electron_masses_by_direction_mₑ": {"at 6° from c": 0.37, "along b": 0.53, "at 6° from the normal to the bc plane": 0.66}, "electron_density_of_states_mass_mₑ": 0.5, "effective_density_of_conduction_states_at_300_K_per_cm3": 8.8e+18, "conduction_bottom_at": "Γ", "distance_to_the_next_conduction_band_eV": 0.15, "hole_mass_mₑ": 1.6, "hole_masses_by_direction_mₑ": {"along b": 0.66, "at 11° from the normal to the ab plane": 3.7, "at 11° from a": 12}, "hole_density_of_states_mass_mₑ": 4.5, "effective_density_of_valence_states_at_300_K_per_cm3": 2.4e+20, "valence_top_at": "zone-boundary point k = (1, 0, 0)", "distance_to_the_next_valence_band_eV": 0.07}, "structure": {"cell": {"a": 8.758, "b": 5.039, "c": 5.874, "beta": 117.71}, "sites": [["Ca", "4i", 0.2033, 0, 0.6842], ["Zn", "2a", 0, 0, 0], ["B", "4i", 0.4515, 0, 0.2409], ["O", "4i", 0.2772, 0, 0.1387], ["O", "8j", 0.0449, 0.2658, 0.2912]], "relaxed_in": "r²SCAN", "starting_structure": "a calculated one from the Open Quantum Materials Database"}, "ground_state": {"method": "r²SCAN", "program": "dft", "energy_above_hull_meV_per_atom": 44, "magnetic_order": "none"}, "run_times": {"this_property": ["r²SCAN single point with band energies (11 atoms, 100 k-points, bands at 129 k-points): 15 s on 4 vCPUs (AMD EPYC).", "r²SCAN single point with band energies, 4 runs (11 atoms, 100 k-points): from 7 s (bands at 292 k-points) to 7 s (bands at 320 k-points) on 16 vCPUs (AMD EPYC), summing to 28 s.", "BoltzTraP2, band interpolation and Boltzmann transport (11 atoms, 4 bands, 637 irreducible k-points): 13 s on 4 vCPUs (AMD EPYC).", "Together these used 9.3 vCPU-minutes."]}}